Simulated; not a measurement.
{"material": "amorphous In₅₆Sn₂₀Mg₁₉Si₅ oxide", "nominal_atomic_percent": {"In": 22.13, "Mg": 7.51, "O": 60.47, "Si": 1.98, "Sn": 7.91}, "how_its_cells_were_made": "The learned potential PET-MAD-S 1.6 cooled 6 melts of about 100 atoms (starting temperature 3100 to 4300 K) at 68 to 94 K/ps, with its pressure corrected to DFT's, to 45% of their starting temperature, and then to 300 K in a few ps. VASP, in r²SCAN+rVV10 without spin, then relaxed each glass's atoms and volume at 0 K. Springs kept the hot anions from pairing. So fast a quench leaves more disorder than a real glass has, and the composition may really crystallise or unmix.", "cell": "Number 2 of 6. One cell's values scatter about the glass's.", "atoms_in_the_cell": {"In": 22, "Mg": 8, "O": 61, "Si": 2, "Sn": 8}, "structure": {"method": "A learned potential's quench, last relaxed in r²SCAN+rVV10 by our DFT code.", "cubic_cell_side_angstrom": 10.923, "positions_angstrom": {"In": [[3.73, 7.4, 2.86], [9.25, 5.94, 6.18], [6.26, 4.11, 6.91], [1.1, 5.6, 10.79], [6.18, 8.28, 0.86], [6.25, 5.35, 3.31], [5.68, 1.95, 3.34], [2.59, 9.46, 5.83], [7.93, 1.14, 6.8], [2.41, 0.91, 3.01], [9.81, 8.6, 10.64], [5.06, 9.56, 8.72], [0.59, 8.99, 2.78], [6.98, 6.6, 9.03], [8.07, 2.64, 1.31], [8.63, 3.36, 9.37], [10.5, 0.43, 4.81], [2.56, 9.86, 10.8], [6.07, 9.56, 4.23], [5.54, 0.86, 0.39], [1.52, 7.62, 8.22], [1.27, 6.25, 5.06]], "Mg": [[1.66, 2.5, 6.12], [4.59, 7.03, 6.26], [0.02, 0.79, 0.48], [2.64, 1.56, 9.18], [8.09, 0.04, 9.71], [8.43, 10.49, 2.07], [3.65, 7.05, 10.49], [8.81, 8.05, 3.69]], "O": [[8.56, 7.13, 7.71], [2.07, 2.66, 1.64], [9.97, 7.85, 1.78], [4.04, 10.52, 6.95], [3.02, 3.37, 9.94], [6.07, 0.58, 4.98], [5.42, 2.9, 0.61], [5.47, 7.35, 10.08], [1.81, 4.67, 3.65], [9.54, 4.03, 7.27], [9.34, 9.51, 8.8], [8.08, 6.27, 3.03], [7.22, 4.64, 8.63], [9.29, 1.38, 8.47], [7.16, 9.07, 2.53], [3.17, 8.63, 9.21], [4.36, 0.65, 2.31], [2.61, 7.4, 6.34], [5.44, 6.66, 1.99], [10.49, 4.69, 9.59], [6.23, 2.1, 7.45], [7.71, 4.67, 5.41], [10.14, 2.25, 1.55], [8.16, 7.25, 10.83], [8.7, 2.04, 5.06], [7.09, 0.98, 2.09], [1.79, 7.48, 3.41], [5.98, 8.01, 7.48], [2.99, 5.6, 0.87], [2.42, 4.49, 6.1], [7.59, 1.83, 10.38], [10.27, 7.1, 4.86], [9.37, 10.53, 0.37], [4.29, 8.65, 4.58], [1.15, 3.42, 7.96], [1.02, 0.4, 9.65], [9.74, 9.98, 3.45], [7.38, 3.45, 3.23], [1.54, 10.28, 4.25], [9.88, 4.18, 3.99], [4.71, 5.34, 7.49], [1.34, 10.53, 1.47], [6.95, 10.48, 7.92], [6.4, 10.01, 10.54], [0.6, 0.99, 6.55], [0.94, 9.34, 7.27], [0.7, 7.66, 10.26], [5.31, 3.21, 5.25], [4.58, 3.82, 2.81], [3.95, 0.31, 9.99], [2.45, 5.93, 9.14], [3.23, 1.91, 4.81], [8.23, 4.48, 0.41], [4.61, 5.88, 4.57], [3.38, 2.33, 7.49], [0.74, 1.99, 3.98], [10.87, 5.13, 1.52], [0.33, 5.93, 7.26], [7.56, 8.44, 5.2], [9.24, 10.44, 6.36], [3.74, 8.54, 1.05]], "Si": [[8.5, 3.53, 4.46], [10.9, 4.5, 8.02]], "Sn": [[9.05, 6.03, 1.35], [3.08, 4.31, 8.1], [7.94, 8.93, 7.09], [3.58, 4.09, 4.52], [0.41, 3.49, 2.68], [3.67, 3.71, 0.91], [10.73, 10.85, 8.01], [4.68, 1.38, 6.29]]}}, "density": {"method": "The volume that VASP's r²SCAN+rVV10 gave after the learned potential's quench.", "known_error": "It was 4% from the measured density (root mean square) in 45 oxide glasses and dense films.", "g_per_cm3": 5.99}, "thermal_conductivity": {"method": "Calculated by the harmonic theory of Allen and Feldman, in r²SCAN+rVV10 without spin, by our plane-wave PAW DFT code. That relaxed the cell's atoms again at its volume, to 0.003 eV/Å, and found its force constants by perturbation theory, at 500 eV and Γ. They were interpolated to 4×4×4 wavevectors, with the long-ranged forces of the Born charges. A mode's diffusivity sums its couplings to the others by the heat flux, and we gave that sum's delta function a Gaussian's standard deviation of 1.1 meV, which is four spacings of the lower half of the modes. The modes have Bose–Einstein statistics, and the structure is frozen at every temperature. Anharmonicity, the long free paths of sound waves, any electrons' heat and a film's interfaces are left out.", "known_error": "It usually reads low, and it failed its check on films. For about 55 bulk oxide glasses at room temperature, it gave a median 0.8 of the measured value, and 0.65 to 1.1 for eight in ten. About a quarter of those were measured as diffusivities, which we multiplied by our own heat capacities. For 19 oxide and nitride films the median was 0.8 too, but that range was 0.5 to 1.6, and it predicted the changes between one laboratory's films no better than assuming none. In–Zn and In–Ga–Zn oxides read 0.45 to 0.75, and no oxide of Hf or Zr could be checked. Other temperatures are nearly unchecked, and the cold values can be much lower still, as Si₃N₄'s was at 100 K.", "at_300_k_w_per_m_k": 0.724, "along_x_y_and_z_at_300_k_w_per_m_k": [0.718, 0.707, 0.745], "by_temperature_w_per_m_k": {"100 K": 0.385, "150 K": 0.517, "200 K": 0.611, "250 K": 0.678, "300 K": 0.724, "400 K": 0.78, "500 K": 0.81, "600 K": 0.828}}, "dielectric_response": {"method": "Perturbation theory in r²SCAN+rVV10 by our DFT code, on a shifted 2×2×2 mesh, with the ions' part from the harmonic modes at Γ. One soft mode can dominate that part in a cell.", "known_error": "These weren't themselves checked against measurements. In 356 oxide cells both constants were a median 2% above those of a method in VASP, whose static constant erred by about 25% against measured oxides. That one was 1.6 to 1.8 times too high for five of nine films with much La or Zr, and only 0.4 to 0.6 of the four highest measured constants, those of Nb₂O₅, SrTa₂O₆, LaLuO₃ and a bismuth borate.", "electronic_dielectric_constant": 4.0, "static_dielectric_constant": 13.6, "mean_born_charges_e": {"In": 3.22, "Mg": 2.08, "O": -2.05, "Si": 3.15, "Sn": 3.92}}, "run_times": ["r²SCAN+rVV10 relaxation, perturbation theory with a field and Allen–Feldman sums in our DFT code (101 atoms): 726 s on 16 vCPUs (AMD EPYC)."]}